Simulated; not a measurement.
{"formula": "Zr2TcRu", "space_group": "Fm-3m", "property": "plasma frequency and Fermi velocity", "method": {"name": "r²SCAN", "program": "The DFT code and BoltzTraP2 26.3.1", "known_error": "In our tests on 28 metals, its plasma frequencies missed the measured ones by 13% in the median and were mostly too high, most of all in the magnets Fe and FeSn, at 1.7 and 2.6 times the measured."}, "notes": ["BoltzTraP2 interpolated the bands from 256 irreducible k-points. The sums over the Fermi surface are at 300 K, without spin–orbit coupling. The plasma frequency is Drude's, unscreened. All electrons are taken to have one mean free path λ, which isn't calculated. Correlations that make electrons heavier are left out."], "values": {"plasma_frequency_eV": 6.28, "rms_fermi_velocity_1e5_m_per_s": 8.14, "resistivity_times_mean_free_path_1e-16_ohm_m2": 10.5}, "structure": {"cell": {"a": 6.531}, "sites": [["Zr", "8c", 0.25, 0.25, 0.25], ["Tc", "4a", 0, 0, 0], ["Ru", "4b", 0.5, 0.5, 0.5]], "relaxed_in": "r²SCAN", "starting_structure": "a calculated one from the Materials Project"}, "ground_state": {"method": "r²SCAN", "program": "dft", "energy_above_hull_meV_per_atom": 0, "magnetic_order": "none"}, "notes_on_the_results": {"notes": ["On their own k-mesh, these sums have 0.40 states per eV and atom at the Fermi level."]}, "run_times": {"this_property": ["r²SCAN single point with band energies, 5 runs (4 atoms, 9×9×9 k-mesh): from 3 s (bands at 45 k-points) to 6 s (bands at 320 k-points) on 4 vCPUs (AMD EPYC), summing to 23 s.", "BoltzTraP2, band interpolation and Boltzmann transport, 3 runs (4 atoms, 3 bands): from 10 s (45 irreducible k-points) to 12 s (256 irreducible k-points) on 4 vCPUs (AMD EPYC), summing to 33 s.", "Together these used 3.7 vCPU-minutes."]}}